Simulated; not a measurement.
{"formula": "Mn(HF2)F3", "space_group": "C2/c", "property": "refractive index and optical absorption", "method": {"name": "r²SCAN+U+rVV10 by independent particles, moved to HSE06's gap, without excitons, local fields, phonons or spin–orbit coupling", "program": "dft", "known_error": "We have no test on magnets, and in our tests on 54 other crystals with direct gaps over 1.2 eV, it missed the refractive index measured below the gap by 3% on average."}, "notes": ["In a magnet one shift for all transitions is crude, and those within an ion's own shell, which colour many such crystals, are missing. Local fields would lower the index and the absorption most for light polarised perpendicular to its chains.", "The onsets share the error of HSE06's gap. In our tests on 44 magnetic insulators of 3d metals, HSE06 missed the measured gap, mostly an edge of absorption, by 0.7 eV on average, and was usually too wide.", "Coordinates of k are in the reciprocal axes of the conventional cell.", "The remaining notes are on the crystal's structure and ground state.", "In our tests on five chlorides and bromides, the gap in r²SCAN with a U was up to 1.5 eV too narrow. We have tested no fluoride, whose gap may be several eV too narrow.", "r²SCAN+U+rVV10 can choose the wrong magnetic order, or give one to a crystal that really has none."], "caution": "Some of these results are doubtful; see the notes after them.", "values": {"refractive_index_at_long_wavelengths": 1.66, "electronic_permittivity": 2.77, "refractive_index_at_589_nm": 1.7, "refractive_index_at_589_nm_by_polarisation": {"along b": 1.61, "at 12° from c": 1.67, "at 39° from a": 1.81}, "birefringence_at_long_wavelengths": 0.182, "birefringence_at_589_nm": 0.2, "abbe_number": 25, "onset_of_direct_absorption_at_1_per_μm_eV": 3.5, "onset_above_band_gap_eV": 0.35, "onset_of_direct_absorption_at_10_per_μm_eV": 5.33, "direct_absorption_at_589_nm_per_μm": 0, "efficiency_of_an_ideal_solar_cell_0.5_μm_thick_by_direct_absorption_percent": 1.1}, "structure": {"cell": {"a": 8.48, "b": 5.843, "c": 6.936, "beta": 117.31}, "sites": [["Mn", "4a", 0, 0, 0], ["H", "4e", 0, 0.309, 0.25], ["F", "4e", 0, 0.8808, 0.25], ["F", "8f", 0.0495, 0.2881, 0.4326], ["F", "8f", 0.2263, 0.0577, 0.1499]], "relaxed_in": "r²SCAN+U+rVV10 (U = 1.7 eV on Mn)", "starting_structure": "a calculated one from the Alexandria database"}, "ground_state": {"method": "r²SCAN+U+rVV10", "program": "dft", "energy_above_hull_meV_per_atom": 54, "magnetic_order": "ferromagnetic", "kind_of_order_is_decided_in_this_method": false}, "notes_on_the_results": {"notes": ["Every transition is moved up by 1.57 eV, which makes the least direct gap 3.19 eV, as in HSE06. The band gap in HSE06 is 3.15 eV, and without phonons nothing is absorbed between the two.", "The transition across r²SCAN+U+rVV10's least direct gap, at the zone-boundary point k = (1, 0, 0), is forbidden or nearly so: its Kane energy 2|p|²/m is under 0.01 eV. No transition at that point up to 3.0 eV higher has a mean Kane energy of 1 eV.", "Direct absorption that is under 1 per μm, but can still matter in a thick piece, begins at the least direct gap of 3.19 eV.", "Some polarisation reaches 1 per μm at 3.44 eV, but from 3.80 to 4.05 eV none does, and only at 4.18 eV do they all. The first polarisation lies at 3° from a and the last nearly perpendicular to the bc plane, 35° apart. In between, the strongest absorption falls back to 0.85 per μm, at 4.01 eV.", "Up to 10 eV, the mean ε₂, smoothed by 0.1 eV, has 5 peaks, of which the lowest in energy and the most prominent are 0.48 at 4.3 eV, 4.2 at 6.6 eV, 3.3 at 8.4 eV and 1.9 at 9.6 eV.", "Sunlight (AM1.5G) offers 1.2 mA/cm² above the band gap of 3.15 eV, of which a film 500 nm thick on a mirror, with no reflection at its front, absorbs 0.4. With only the radiative loss of a perfect absorber with that gap, a film's efficiency would be 1.1%.", "A weaker band lies below the main absorption, and the onset at 1 per μm may be either's.", "The remaining notes are on the crystal's structure and ground state.", "The magnetic order is undecided, since the lowest states are too close to rank with confidence.", "The gap depends on the order: in r²SCAN+U+rVV10 and on the same k-points, another state, with opposed spins and no net moment, has a gap that is 0.12 eV wider."]}, "run_times": {"this_property": ["HSE06 single point with band energies (14 atoms, 48 k-points, bands at 4 k-points, spin-polarised): 25 s on 16 vCPUs (Intel Xeon).", "r²SCAN+U+rVV10 single point with independent-particle optics (14 atoms, 360 k-points, 101 bands, k·p interpolation between the k-points, spin-polarised): 48 s on 16 vCPUs (Intel Xeon).", "r²SCAN+U+rVV10 single point with independent-particle optics (14 atoms, 360 k-points, 1 k-point for the optics, 30 empty bands, spin-polarised): 47 s on 16 vCPUs (Intel Xeon).", "Together these used 32 vCPU-minutes."]}}